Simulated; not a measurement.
{"formula": "Sr4Pt3Ga", "space_group": "Pmm2", "property": "orbital make-up of the electronic states", "method": {"name": "r²SCAN, with Löwdin's projections of the states", "program": "our DFT code", "known_error": "In our tests on 61 crystals, our DFT code and VASP agreed within 0.05 eV on a centre and 1 point on a share nine times in ten, but another choice of orbitals often changes a share by 10 to 60% of itself, and typically moves a centre by 0.1 eV, or by 0.3 for an early metal's d and 0.7 for a metal's p."}, "notes": ["Our DFT code projects the states on free atoms' orbitals, made orthogonal by Löwdin's method, and our own script averages over energy, so counts and shares are approximate.", "A shell's centre is the mean energy of the middle 80% of its filled states, over all its element's atoms, and its marks are the means around their 10% and 90% points. Its count includes its share of the bonds, so a formally empty shell has one too.", "Energies are from the Fermi level, and states are counted down to −12 eV, or −17 for Ga 4s and Ga 4p. A shell may have gaps between its marks, so its centre is a mean and needn't be a level. Weight in a distant band can pull a mark far out, and the centre too.", "Densities of states are of both spins, and are converged to about 5%, except beside narrow peaks and in dips. Those at the Fermi level are averaged over about 0.1 eV, so beside a steep edge they take in its tail.", "The rest of the states lies in shells that aren't named, such as most elements' outer s, or in no orbital, as between the atoms. Most metals' empty p shells aren't projected on, so their neighbours' counts and shares take in part of that weight.", "The empty d shell of Sr is projected on for the shares, and not for the counts.", "The d shell of Sr is wide enough to take in part of the neighbours' states, so its weight at the Fermi level can be too high.", "These states are calculated without spin–orbit coupling, which would split Pt 5d."], "values": {"filled_shells": {"Pt 5d": {"electrons_per_atom": 9.4, "centre_eV": -2.7, "lower_mark_eV": -3.7, "upper_mark_eV": -1.4}, "Ga 4s": {"electrons_per_atom": 1.6, "centre_eV": -6.28, "lower_mark_eV": -7.6, "upper_mark_eV": -1.9}, "Ga 4p": {"electrons_per_atom": 2.7, "centre_eV": -2.05, "lower_mark_eV": -4.2, "upper_mark_eV": -0.3}}, "states_at_the_fermi_level_per_eV_per_atom": 0.36, "mean_states_per_eV_per_atom_in_ranges_from_the_fermi_level": {"−1.5 to 0 eV": 0.58, "−0.3 to 0 eV": 0.33, "0 to 0.3 eV": 0.4, "0 to 1.5 eV": 0.57}, "shares_at_the_fermi_level_percent": {"Sr 4d": 37, "Ga 4p": 25, "Pt 5d": 14, "Ga 4s": 1, "the rest": 23}, "states_at_the_fermi_level_per_eV_per_atom_of_its_element": {"Sr 4d": 0.27, "Pt 5d": 0.13, "Ga 4s": 0.026, "Ga 4p": 0.72}}, "structure": {"cell": {"a": 4.379, "b": 4.45, "c": 11.388}, "sites": [["Sr", "1a", 0, 0, 0], ["Sr", "1b", 0, 0.5, 0.303], ["Sr", "1c", 0.5, 0, 0.5133], ["Sr", "1d", 0.5, 0.5, 0.7776], ["Pt", "1a", 0, 0, 0.7226], ["Pt", "1b", 0, 0.5, 0.5739], ["Pt", "1c", 0.5, 0, 0.1996], ["Ga", "1d", 0.5, 0.5, 0.0983]], "relaxed_in": "r²SCAN", "starting_structure": "a calculated one from the Alexandria database"}, "ground_state": {"method": "r²SCAN", "program": "our DFT code", "energy_above_hull_meV_per_atom": 45, "magnetic_order": "none"}, "notes_on_the_results": {"notes": ["Within 1.5 eV of the Fermi level the density of states, per eV and atom and averaged over about 0.1 eV, is highest (1.17) at −1.20 eV. Within 1.5 eV of the Fermi level it is lowest (0.29) at −0.25 eV."]}, "run_times": {"this_property": ["Our DFT code, r²SCAN single point with density of states, 2 runs (8 atoms, 192 k-points, 1,350-point k-mesh for the density of states): 47 to 49 s each on 16 vCPUs (AMD EPYC).", "Of these, the runs added for the analysis of the shells (methods run: r²SCAN) used 13 vCPU-minutes.", "Of these, the runs added for the analysis of the Fermi level (methods run: r²SCAN) used 13 vCPU-minutes.", "A calculation may also rest on runs that weren't added for it."]}}